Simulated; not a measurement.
{"formula": "Cs2CoS2", "space_group": "Ibam", "property": "phonon spectrum", "method": {"name": "harmonic phonons by finite displacements in r²SCAN+rVV10", "program": "The DFT code for the forces and phonopy 4.13 for the interpolation, with our own scripts for the force constants and sums", "known_error": "In our tests of r²SCAN on magnetic insulators, mostly with a U, the highest optical frequency at Γ, without any longitudinal shift, was typically 1% from the measured one and at worst 35% (17 crystals), and the entropy, which lacks the spins' part, up to 22% too low (4)."}, "notes": ["The force constants are from frozen waves at 5 distinct wavevectors, on a superlattice that is at least 12 Å across.", "The LO–TO splitting is from Born charges and ε∞ found by perturbation theory with PBEsol+U, on the crystal as relaxed in PBEsol+U, with a U of 3.32 eV on Co, so the longitudinal modes and the highest frequency are less sure than the rest.", "The optical frequencies at Γ are without the shift of the longitudinal modes.", "The sums over the modes are given whether or not the crystal survives to each temperature, and leave out anharmonicity, thermal expansion and the spins' part.", "An instability between the calculated wavevectors could be missed, as could a weak one to a uniform strain.", "The Debye temperature is that of a Debye spectrum with the same mean frequency, and can lie far from the usual one, which rests on the sound waves.", "The dispersion's lines are in the reciprocal axes of the conventional cell, and run from Γ up to the wave that doubles the primitive cell. A point with * is interpolated, which is least sure for the lowest branches, and can make a real mode imaginary. At ζ = 0 the longitudinal modes have their shift for that direction.", "Wavevectors q are in the reciprocal axes of the conventional cell. After ≡ comes the shortest equivalent one.", "The remaining notes are on the crystal's structure and ground state.", "Without a U, the gap in r²SCAN+rVV10 of a compound with moments on an open d shell can be several times too narrow.", "r²SCAN+rVV10 can choose the wrong magnetic order, or give one to a crystal that really has none."], "caution": "Some of these results are doubtful; see the notes after them.", "values": {"has_imaginary_modes": null, "highest_frequency_cm-1": 316, "optical_frequencies_at_gamma_cm-1": [45, 48, 53, 58, 61, 66, 73, 76, 77, 89, 99, 102, 109, 125, 130, 139, 143, 157, 158, 248, 251, 262, 268, 272, 279, 290, 307], "highest_longitudinal_frequency_at_gamma_cm-1": 316, "frequencies_at_zone_boundary_cm-1": {"q = (0, 0, 1) ≡ (0, 1, 0)": [7, 8, 18, 44, 48, 49, 61, 62, 63, 70, 79, 86, 92, 100, 103, 108, 124, 130, 143, 148, 151, 157, 248, 251, 262, 268, 277, 291, 302, 306], "q = (1/2, 1/2, 0)": [34, 37, 41, 41, 50, 51, 53, 55, 60, 71, 74, 77, 96, 101, 106, 110, 125, 131, 145, 148, 157, 158, 248, 251, 262, 268, 276, 292, 292, 315], "q = (1/2, 0, 1/2)": [41, 41, 45, 45, 52, 52, 60, 60, 68, 68, 74, 74, 101, 101, 109, 109, 123, 123, 128, 128, 167, 167, 257, 257, 274, 274, 281, 281, 296, 296], "q = (0, 1/2, 1/2)": [42, 42, 43, 43, 52, 52, 60, 60, 64, 64, 77, 77, 103, 103, 107, 107, 122, 122, 129, 129, 163, 163, 256, 256, 273, 273, 278, 278, 302, 302]}, "dispersion_cm-1": {"(ζ, 0, 0)": {"ζ = 0": [0, 0, 0, 47, 49, 53, 58, 61, 66, 73, 76, 77, 89, 99, 109, 124, 125, 130, 139, 143, 158, 161, 248, 251, 262, 267, 279, 290, 297, 307], "ζ = 1/2*": [27, 38, 41, 43, 51, 51, 53, 53, 59, 74, 74, 77, 96, 97, 108, 111, 125, 131, 144, 148, 158, 158, 248, 251, 262, 268, 279, 289, 292, 315], "ζ = 1": [7, 8, 18, 44, 48, 49, 61, 62, 63, 70, 79, 86, 92, 100, 103, 108, 124, 130, 143, 148, 151, 157, 248, 251, 262, 268, 277, 291, 302, 306]}, "(0, ζ, 0)": {"ζ = 0": [0, 0, 0, 45, 49, 53, 58, 63, 66, 73, 76, 77, 89, 99, 102, 119, 125, 130, 143, 147, 157, 158, 248, 251, 262, 267, 272, 290, 304, 307], "ζ = 1/2*": [5, 8, 32, 38, 47, 50, 53, 65, 67, 71, 78, 80, 90, 97, 105, 115, 125, 130, 143, 149, 152, 157, 248, 251, 262, 268, 275, 290, 303, 306], "ζ = 1": [7, 8, 18, 44, 48, 49, 61, 62, 63, 70, 79, 86, 92, 100, 103, 108, 124, 130, 143, 148, 151, 157, 248, 251, 262, 268, 277, 291, 302, 306]}, "(0, 0, ζ)": {"ζ = 0": [0, 0, 0, 45, 49, 53, 58, 61, 66, 73, 76, 77, 96, 99, 102, 109, 125, 130, 139, 143, 157, 158, 248, 251, 262, 272, 279, 290, 307, 316], "ζ = 1/2*": [34, 42, 45, 45, 46, 56, 60, 61, 66, 66, 76, 78, 99, 105, 107, 108, 121, 122, 127, 130, 160, 166, 256, 256, 272, 277, 277, 278, 296, 306], "ζ = 1": [7, 8, 18, 44, 48, 49, 61, 62, 63, 70, 79, 86, 92, 100, 103, 108, 124, 130, 143, 148, 151, 157, 248, 251, 262, 268, 277, 291, 302, 306]}}, "density_of_states": {"bin_width_cm-1": 20, "percent_of_modes": [1, 6, 19, 15, 3, 14, 6, 7, 3, 0, 0, 0, 7, 10, 7, 4]}, "mean_frequency_cm-1": 137, "mean_frequency_by_element_cm-1": {"Cs": 61, "Co": 165, "S": 200}, "debye_temperature_of_the_mean_frequency_K": 264, "widest_gap_cm-1": 80, "branch_groups": [{"branches": 22, "range_cm-1": [0, 168], "kinetic_energy_percent": {"Cs": 54, "S": 27, "Co": 19}}, {"branches": 8, "range_cm-1": [248, 316], "kinetic_energy_percent": {"S": 76, "Co": 23}}], "zero_point_energy_meV_per_atom": 25.6, "vibrational_free_energy_meV_per_atom": {"50 K": 24, "100 K": 17, "200 K": -10, "298 K": -48, "600 K": -208, "1000 K": -480}, "vibrational_entropy_J_per_K_mol_atoms": {"50 K": 8.3, "100 K": 18.4, "200 K": 32.6, "298 K": 41.8, "600 K": 58.8, "1000 K": 71.4}, "isochoric_heat_capacity_J_per_K_mol_atoms": {"50 K": 11.4, "100 K": 17.9, "200 K": 22.4, "298 K": 23.7, "600 K": 24.6, "1000 K": 24.8}, "isochoric_specific_heat_at_298_K_J_per_g_K": 0.305, "mean_on_site_force_constant_N_per_m": {"Cs": 34, "Co": 118, "S": 88}, "rms_displacement_along_one_axis_at_298_K_Å": null, "rms_displacement_along_one_axis_at_0_K_Å": null, "rms_displacement_by_axis_at_298_K_Å": null}, "structure": {"cell": {"a": 7.165, "b": 13.72, "c": 6.248}, "sites": [["Cs", "8j", 0.163, 0.3493, 0], ["Co", "4a", 0, 0, 0.25], ["S", "8j", 0.1666, 0.0908, 0]], "relaxed_in": "r²SCAN+rVV10", "starting_structure": "a calculated one from the Materials Project"}, "ground_state": {"method": "r²SCAN+rVV10", "program": "dft", "energy_above_hull_meV_per_atom": 0, "magnetic_order": "antiferromagnetic"}, "notes_on_the_results": {"notes": ["The mode of 7 cm⁻¹ at the zone-boundary point q = (0, 0, 1) ≡ (0, 1, 0) is within the calculation's noise of zero, and so might be imaginary.", "The zone's boundary is listed only where a wave doubles the cell. The softest mode there has 58% of its kinetic energy on Cs, 23% on S and 19% on Co, and moves the atoms mostly along a.", "A mode at Γ or on the zone's boundary is too soft, beside the calculation's noise, to be sure of its frequency or that it's real, so the displacements are unsettled and may be far off, and the sums at 50 to 200 K are less sure than the rest.", "The forces are those of its calculated antiferromagnetic order at 0 K."]}, "run_times": {"this_property": ["r²SCAN+rVV10 single point, 42 runs (spin-polarised): from 21 s (20 atoms, 64 k-points) to 82 s (40 atoms, 32 k-points) on 16 vCPUs (AMD EPYC), summing to 41 min.", "PBEsol+U single point, 4 runs (20 atoms, spin-polarised): from 11 s (8 k-points, light settings) to 15 s (18 k-points) on 4 vCPUs (AMD EPYC), summing to 51 s.", "PBEsol+U single point (20 atoms, 64 k-points, spin-polarised): 11 s on 16 vCPUs (AMD EPYC).", "PBEsol+U search for the lowest filling of the orbitals, 2 runs (20 atoms, 4 k-points, spin-polarised, light settings): 13 to 25 s each on 4 vCPUs (AMD EPYC).", "PBEsol+U relaxation (20 atoms, 18 k-points, spin-polarised, 4 steps): 13 s on 16 vCPUs (AMD EPYC).", "PBEsol+U single point with band energies, 3 runs (20 atoms, 64 k-points, spin-polarised): from 18 s (bands at 17 k-points) to 30 s (bands at 50 k-points) on 16 vCPUs (AMD EPYC), summing to 76 s.", "PBEsol+U DFPT permittivity and Born charges with their ground state (20 atoms, 24 k-points, further k-points of its own for the field's response, spin-polarised): 2.0 min on 16 vCPUs (AMD EPYC).", "phonopy, phonon spectrum and thermal properties from given force constants (10 atoms): 3 s on 4 vCPUs (AMD EPYC).", "phonopy, phonon density of states from given force constants (10 atoms): 2 s on 4 vCPUs (AMD EPYC).", "phonopy, phonon dispersion from given force constants (10 atoms): 2 s on 4 vCPUs (AMD EPYC).", "Together these used 12 vCPU-hours."]}}